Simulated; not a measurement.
{"formula": "Sn2MoO6", "space_group": "P4_2/mnm", "property": "vacancy", "of": {"defect": "O vacancy", "site": ["O", "8j", 0.3061, 0.3061, 0.3344], "charge": 0}, "method": {"name": "r²SCAN+U (U = 2.7 eV on Mo) supercell, relaxed in a fixed cell", "program": "dft", "known_error": ""}, "notes": ["It is in an antiferromagnetic supercell of 108 atoms that repeats every 10.6 Å.", "With a U, the energy of elemental O has a shift that is fitted to measured formation enthalpies.", "In the compound the chemical potential of O is at most its element's, and wherever it is lower, the vacancy costs less by as much.", "Only the neutral defect was calculated, though in a crystal with a gap a charged one may cost less.", "An element's sites are numbered in the order in which the structure lists them.", "The values leave out spin–orbit coupling.", "The remaining notes are on the crystal's structure and ground state.", "The gap in r²SCAN+U may be too narrow, but a U on Mo or W can also open a gap in a crystal that is really a metal.", "r²SCAN+U can choose the wrong magnetic order, or give one to a crystal that really has none."], "caution": "Some of these results are doubtful; see the notes after them.", "values": {"formation_energy_with_its_atom_put_in_its_element_eV": 4.76, "element_as": "O₂'s fitted energy", "change_of_net_moment_muB": 0.0}, "structure": {"cell": {"a": 4.725, "c": 9.626}, "sites": [["Sn", "4e", 0, 0, 0.3329], ["Mo", "2a", 0, 0, 0], ["O", "4f", 0.3011, 0.3011, 0], ["O", "8j", 0.3061, 0.3061, 0.3344]], "relaxed_in": "r²SCAN+U (U = 2.7 eV on Mo)", "starting_structure": "a calculated one from the Alexandria database"}, "ground_state": {"method": "r²SCAN+U", "program": "dft", "energy_above_hull_meV_per_atom": 17, "magnetic_order": "antiferromagnetic"}, "notes_on_the_results": {"notes": ["Of the sites that DFT relaxed, the cheapest is O2.", "Relaxing moves the nearest atoms: 2 Sn by 0.19 Å inwards on average; 1 Mo by 0.02 Å inwards.", "The crystal's gap in r²SCAN+U is 1.58 eV, and the vacancy leaves no level deep in it, and no free electrons or holes. Its filled levels lie in the valence band or near it, so any electrons that it frees lie that low, which doesn't rule out a deep donor.", "Taken as a simple anion's, the vacancy frees two electrons. A U can hold them on single atoms, so relaxations were started with them on chosen atoms, and with none chosen. In the lowest, no single atom with a U takes up much of them. Every start ended in that state. Other placements may be lower.", "A learned potential (PET-OMat) gave DFT its first guesses, and found no other low minimum by pushing the atoms around this vacancy. Also relaxed: another O2, 0.01 eV higher (its largest move is Sn's 0.19 Å); O1, 0.22 eV higher (its largest move is Sn's 0.17 Å); another O1, 0.24 eV higher (its largest move is O's 0.13 Å)."]}, "run_times": {"this_property": ["The learned potential PET-OMat, relaxations of a supercell with a vacancy (107 atoms, 4 defect positions): 2.3 min on 16 vCPUs (AMD EPYC).", "r²SCAN+U relaxation in a fixed cell, 13 runs (8 k-points, spin-polarised): from 3.3 min (108 atoms, 5 steps) to 16 min (107 atoms, 17 steps) on 16 vCPUs (AMD EPYC), summing to 2.0 h.", "r²SCAN+U single point (36 atoms, 24 k-points, spin-polarised): 61 s on 4 vCPUs (AMD EPYC).", "r²SCAN+U single point, 4 runs (spin-polarised): from 32 s (36 atoms, 36 k-points) to 4.8 min (108 atoms, 12 k-points) on 16 vCPUs (AMD EPYC), summing to 11 min.", "Together these used 35 vCPU-hours.", "Its runs, timed or not, include those on the perfect crystal, but not any shared ones behind its element's energy."]}}